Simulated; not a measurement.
{"formula": "C13H11NO5", "space_group": "P-1", "property": "band gap", "method": {"name": "HSE06, without phonons or spin–orbit coupling, but for the values that name the coupling", "program": "dft", "known_error": ""}, "notes": ["HSE06's band edges were sought on its k-mesh, at points where the ground state's bands lie at or near their edges, and where its own levels pointed to a narrower gap. So a place that symmetry doesn't fix is usually taken from those bands, and is only rough.", "Coordinates of k are in the reciprocal axes of the conventional cell."], "values": {"band_gap_eV": 3.03, "gap_type": "indirect", "valence_top_at": "zone-boundary point k = (0, 0.5, 0)", "conduction_bottom_at": "near k = (0.17, 0.4, 0.12)", "least_direct_gap_eV": 3.06, "least_direct_gap_at": "zone-boundary point k = (0, 0.5, 0)", "band_gap_with_spin_orbit_eV": 3.03}, "structure": {"cell": {"a": 7.067, "b": 7.416, "c": 11.46, "alpha": 74.69, "beta": 78.04, "gamma": 89.45}, "sites": [["C", "2i", 0.0193, 0.2571, 0.1514], ["C", "2i", 0.0317, 0.2791, 0.7091], ["C", "2i", 0.0732, 0.7735, 0.0691], ["C", "2i", 0.1103, 0.7767, 0.1849], ["C", "2i", 0.1153, 0.2857, 0.9338], ["C", "2i", 0.1681, 0.8017, 0.8511], ["C", "2i", 0.1639, 0.2988, 0.0452], ["C", "2i", 0.2152, 0.8195, 0.9581], ["C", "2i", 0.2143, 0.3372, 0.7172], ["C", "2i", 0.281, 0.8305, 0.485], ["C", "2i", 0.2949, 0.0355, 0.465], ["C", "2i", 0.3393, 0.1565, 0.3531], ["C", "2i", 0.3564, 0.3624, 0.335], ["H", "2i", 0.0057, 0.2842, 0.6186], ["H", "2i", 0.0474, 0.271, 0.238], ["H", "2i", 0.2538, 0.8193, 0.19], ["H", "2i", 0.2754, 0.8314, 0.7651], ["H", "2i", 0.2625, 0.0847, 0.5477], ["H", "2i", 0.3296, 0.3856, 0.6367], ["H", "2i", 0.3606, 0.861, 0.9603], ["H", "2i", 0.3417, 0.6279, 0.4064], ["H", "2i", 0.3859, 0.3904, 0.8269], ["H", "2i", 0.3663, 0.3898, 0.1124], ["H", "2i", 0.3694, 0.1066, 0.2706], ["O", "2i", 0.2035, 0.7269, 0.5855], ["O", "2i", 0.3322, 0.4233, 0.4292], ["O", "2i", 0.3564, 0.7733, 0.3865], ["O", "2i", 0.3472, 0.3518, 0.037], ["O", "2i", 0.3991, 0.464, 0.2241], ["N", "2i", 0.2512, 0.3373, 0.826]], "relaxed_in": "r²SCAN+rVV10", "starting_structure": "a measured one from the Crystallography Open Database"}, "ground_state": {"method": "r²SCAN+rVV10", "program": "dft", "energy_above_hull_meV_per_atom": 205, "band_gap_eV": 2.24, "magnetic_order": "none"}, "notes_on_the_results": {"notes": ["At their nearest, the two edges' k-points lie 0.18 Å⁻¹ apart.", "Spin–orbit coupling doesn't change the gap in r²SCAN on this structure, and so is taken not to change HSE06's.", "The remaining notes are on the crystal's structure and ground state.", "Its volume ends 5% smaller than in the measured structure from which it began. The calculation leaves out thermal and zero-point expansion."]}, "run_times": {"this_property": ["HSE06 single point with band energies (60 atoms, 18 k-points, bands at 7 k-points): 64 s on 32 vCPUs (Intel Xeon).", "r²SCAN single point, 2 runs (60 atoms): 6 s (18 k-points) and 15 s (72 k-points) on 16 vCPUs.", "r²SCAN single point with band energies, 3 runs (60 atoms, 18 k-points): from 13 s (bands at 39 k-points) to 21 s (bands at 107 k-points) on 16 vCPUs, summing to 48 s.", "r²SCAN+SOC single point with band energies (60 atoms, 18 k-points, with a search for the band edges over many further k-points): 15 s on 16 vCPUs (AMD EPYC).", "Together these used 57 vCPU-minutes.", "Of these, the runs added for a study of the band edges with spin–orbit coupling (methods run: r²SCAN, r²SCAN+SOC) used 22 vCPU-minutes.", "A calculation may also rest on runs that weren't added for it."]}}